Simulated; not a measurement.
{"formula": "AgPoF6", "space_group": "Fm-3m", "property": "optical response and colour of a metal", "method": {"name": "r²SCAN", "program": "dft", "known_error": "In our tests on 21 metals, its reflectance near 633 nm missed the measured one by 4 percentage points in the median, but by 19 to 28 in copper, TiN and AuAl₂, and in an earlier test by 38 in VN."}, "notes": ["The spectrum is that of independent particles, without local fields or spin–orbit coupling. The free electrons' damping isn't calculated, but taken as 0.1 eV. The transitions between bands are smeared by 0.1 eV, and their lifetimes, which would smooth peaks and dips, are left out.", "A reflectance is a flat surface's at normal incidence, and the colour is that of its mirror reflection in daylight. They and ε are means over polarisations. The film is free-standing and has that mean ε, and the sunlight is AM1.5G. The sphere is far smaller than the wavelength, and a value for a range is a mean over photon energy. The dip is the lowest clear local minimum from 390 to 750 nm, and its place is only rough.", "The lowest plasmon is taken as the first energy at which ε₁ rises through zero with an ε₂ under 2, or under 5 if that zero is sharp. The strongest peak of energy loss can lie far higher.", "The remaining notes are on the crystal's structure and ground state.", "Nearly all the compounds of Po from which the hull is built are copies of like elements' compounds, so a missing competing phase is likelier than usual."], "caution": "The crystal's structure or ground state is in some doubt; see the notes after the results.", "structure": {"cell": {"a": 8.678}, "sites": [["Ag", "4a", 0, 0, 0], ["Po", "4b", 0.5, 0.5, 0.5], ["F", "24e", 0.2579, 0, 0]], "relaxed_in": "r²SCAN", "starting_structure": "a guess, made by putting other elements into another crystal's structure, with its cell estimated from like compounds, by learned potentials and a fit to DFT's volumes"}, "values": {"unscreened_plasma_energy_of_free_electrons_eV": 2.5, "lowest_plasmon_eV": 2.05, "interband_onset_eV": 0.42, "width_of_clear_window_above_plasmon_eV": 3.36, "reflectance_percent": {"450 nm": 0, "550 nm": 5, "633 nm": 57, "650 nm": 69}, "permittivity_at_633_nm": {"ε1": -0.25, "ε2": 0.19}, "dip_in_reflectance": {"wavelength_nm": 460, "reflectance_percent": 0}, "interband_ε2": {"0.5 eV": 2.0, "0.75 eV": 8.3, "1 eV": 11, "1.25 eV": 1.5, "1.5 eV": 0.02, "2 eV": 0.12, "3 eV": 0.03, "5 eV": 0.62}, "plasmonic_quality_−ε1/ε2_at_633_nm": 1.3, "colour_CIELAB": {"L*": 43, "a*": 52, "b*": 69, "C*": 87}, "sunlight_absorbed_by_an_opaque_piece_percent": 49, "daylight_through_a_10_nm_film_percent": 98, "absorption_of_a_small_sphere_in_water_um2_per_um3": {"400 to 700 nm": 2.3, "700 to 1350 nm": 46}, "mean_interband_ε2_from_800_to_2500_nm": 5.2}, "ground_state": {"method": "r²SCAN", "program": "dft", "energy_above_hull_meV_per_atom": 60, "magnetic_order": "none"}, "notes_on_the_results": {"notes": ["With the transitions between bands, the lowest plasmon lies at 2.05 eV, where the mean ε₁ rises through zero and ε₂, with the free electrons' part, is 0.21.", "Up to 8 eV, the mean ε₂ of the transitions between bands has local peaks of 12 at 0.9 eV, 0.86 at 4.8 eV, 2.7 at 6.0 eV and 1.6 at 7.6 eV. It first reaches 1 at 0.42 eV. It stays under 1 from the plasmon up to 5.42 eV, which is a clear window of 3.36 eV.", "Between 0.5 and 5 eV, a small sphere of it in water absorbs with its most prominent peak at 1.44 eV, where its cross-section for each volume is 692 μm² per μm³ and ε is −3.6 + 0.22i. The sphere's plasmon needs ε₁ near −3.5 and a small ε₂.", "The remaining notes are on the crystal's structure and ground state.", "The crystal's relaxation moved far from the starting structure.", "The crystal's relaxation began in space group P-1 with 8 atoms in the primitive cell, and ended within 0.03 Å of the higher symmetry of space group Fm-3m.", "In our runs, under 1% of the halogen-rich crystals that began from a measured structure were metals without moments. So the real crystal may distort, split its valences or take moments, and have a gap, though HSE06 seldom opened one in such a metal's own structure."]}, "run_times": {"this_property": ["r²SCAN single point with independent-particle optics (8 atoms, 7×7×7 k-mesh, 48 empty bands, k·p interpolation between the k-points): 5.0 min on 16 vCPUs (Intel Xeon)."]}}